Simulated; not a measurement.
{"formula": "NbCrP", "space_group": "P-62m", "property": "relaxed structure and formation energy", "method": {"name": "r²SCAN", "program": "dft", "known_error": "On magnetic metals in our tests, it missed measured formation enthalpies by 0.08 eV per atom and volumes by 2% on average. Its competing phases and elements may have used any of our builds. Put on one zero, their energies agreed within 0.13 meV per atom in nine of ten, but about one magnetic run in fifty ended in another state."}, "notes": ["A learned potential took the relaxation's first steps, and DFT finished it. No distortion of lower symmetry was looked for, except any that an order of spins or orbitals brings, so the crystal may be unstable against one.", "The hull is built from a list of measured and predicted phases of these elements, in the same method. Most of those were relaxed by a learned potential and then loosely by DFT, which in a few left the potential's cell as it was.", "In our tests the cohesive energies of 22 transition metals missed by 0.4 eV per atom on average, and a compound carries its elements' errors in proportion.", "The states at the Fermi level are averaged over about 0.1 eV.", "A label such as P1 counts that element's sites, in the structure's order.", "The formation energy is relative to bcc Nb, antiferromagnetic bcc Cr and black P (measured enthalpies usually start from red P or else from white P, which lies higher).", "r²SCAN puts the magnetic metals Cr, Fe and Co too low in energy beside many of their compounds, so one that has been made can seem unstable, most of all where that element is among its competing phases. In our tests, the formation energies of CoSb, Co₂P, Zr₂Co, HfCo₂, FeGe, FeSi and Cr₃Si lay about 0.1 to 0.2 eV per atom above measured ones, but those of Pt's alloys with Cr or Fe (CrPt₃, FePt, FePt₃ and Fe₃Pt) lay about as far below.", "r²SCAN can give a metal moments that are too large, or that the real one lacks, and can choose the wrong order."], "caution": "Some of these results are doubtful; see the notes after them.", "values": {"formation_energy_eV_per_atom": -0.738, "energy_above_hull_meV_per_atom": 25, "cohesive_energy_eV_per_atom": 5.17, "band_gap_eV": 0.0, "states_at_fermi_level_per_eV_per_atom": 0.52, "unenhanced_sommerfeld_coefficient_mJ_per_K2_per_mol_of_atoms": 1.23, "density_g_per_cm3": 7.12, "volume_Å3_per_atom": 13.67, "magnetic_order": "antiferromagnetic", "kind_of_order_is_decided_in_this_method": true, "net_moment_μB_per_formula_unit": 0.0, "dimensions_of_bonding": 3, "is_polar": false, "nearest_neighbours_Å": {"Cr–P": 2.35, "Nb–P": 2.6}, "neighbours": {"Nb": "5 P (4 at 2.60 and 1 at 2.62 Å), 6 Cr (2 at 2.80 and 4 at 2.88 Å) and 4 Nb at 3.33 Å", "Cr": "4 P (2 at 2.35 and 2 at 2.45 Å), 2 Cr at 2.71 Å and 6 Nb (2 at 2.80 and 4 at 2.88 Å) [CrP₄ tetrahedron, angles 97 to 116°]", "P1": "6 Cr at 2.35 Å and 3 Nb at 2.62 Å [PCr₆Nb₃ tricapped trigonal prism]", "P2": "3 Cr at 2.45 Å and 6 Nb at 2.60 Å [PCr₃Nb₆ tricapped trigonal prism]"}, "lowest_mixture_of_other_formulas": [{"formula": "NbP", "space_group": "I4_1md", "share_of_atoms": 0.667, "formation_energy_eV_per_atom": -1.107, "structure_is_from": "the Materials Project"}, {"formula": "Cr", "share_of_atoms": 0.333}], "energy_above_that_mixture_meV_per_atom": 0}, "structure": {"cell": {"a": 6.364, "c": 3.507}, "sites": [["Nb", "3f", 0.4113, 0, 0], ["Cr", "3g", 0.7542, 0, 0.5], ["P", "1a", 0, 0, 0], ["P", "2d", "1/3", "2/3", 0.5]], "relaxed_in": "r²SCAN", "before_relaxation": {"source": "a calculated one from the Open Quantum Materials Database", "space_group": "P-62m", "cell": {"a": 6.43, "c": 3.386}, "sites": [["Nb", "3f", 0.4068, 0, 0], ["Cr", "3g", 0.7526, 0, 0.5], ["P", "1a", 0, 0, 0], ["P", "2d", "1/3", "2/3", 0.5]]}}, "notes_on_the_results": {"notes": ["Through its 5 P, Nb shares edges with 6 Nb and 6 Cr, and corners with 10 Nb (Nb–P–Nb 120 to 137°) and 6 Cr. Through its 4 P, Cr shares edges with 6 Nb and 2 Cr, and corners with 6 Nb and 10 Cr (Cr–P–Cr 97 to 141°).", "The crystal lies 25 meV per atom above another structure of this formula, one from the Materials Project in space group Pnma. That structure has a formation energy of −0.763 eV per atom and 13.6 Å³ per atom, and is listed with 12 atoms in its primitive cell. On its own mesh of k-points, that structure's gap is zero in r²SCAN (a full calculation may find another magnetic order, and a gap that differs by about 1 eV). The Materials Project or the COD lists a sample in that space group.", "A non-collinear magnetic order, of which none was calculated, is likely to be lower.", "In its magnetic order, a distortion strains the crystal by up to 0.3% and shifts atoms by up to 0.03 Å, which is averaged out in the structure that is given."]}, "run_times": {"relaxation_and_ground_state": ["The learned potential PET-OMat, first guess at the structure, which DFT may not use (9 atoms): 10 s on 4 vCPUs (AMD EPYC).", "r²SCAN single point, 15 runs: from 7 s (9 atoms, 432 k-points, light settings) to 35 s (18 atoms, 6×6×6 k-mesh, spin-polarised, light settings) on 4 vCPUs (AMD EPYC), summing to 5.3 min.", "r²SCAN single point, 16 runs (spin-polarised): from 10 s (18 atoms, 6×6×6 k-mesh, light settings) to 57 s (18 atoms, 216 k-points, light settings) on 16 vCPUs (AMD EPYC), summing to 8.0 min.", "r²SCAN relaxation, 10 runs (spin-polarised): from 10 s (9 atoms, 396 k-points, 2 steps) to 57 s (18 atoms, 180 k-points, 8 steps) on 16 vCPUs (AMD EPYC), summing to 4.8 min.", "r²SCAN single point (18 atoms, 216 k-points, spin-polarised, light settings): 2.9 min on 16 vCPUs (AMD EPYC).", "r²SCAN single point with band energies (18 atoms, 480 k-points, bands at 192 k-points, spin-polarised): 73 s on 16 vCPUs (AMD EPYC).", "Together these used 4.9 vCPU-hours."]}}